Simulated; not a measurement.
{"formula": "Sr3Sc2O5Cl2", "space_group": "I4/mmm", "property": "orbital make-up of the electronic states", "method": {"name": "r²SCAN, with Löwdin's projections of the states", "program": "our DFT code", "known_error": "In our tests on 61 crystals, our DFT code and VASP agreed within 0.05 eV on a centre and 1 point on a share nine times in ten, but another choice of orbitals often changes a share by 10 to 60% of itself, and typically moves a centre by 0.1 eV, or by 0.3 for an early metal's d and 0.7 for a metal's p."}, "notes": ["Our DFT code projects the states on free atoms' orbitals, made orthogonal by Löwdin's method, and our own script averages over energy, so counts and shares are approximate.", "A shell's centre is the mean energy of the middle 80% of its filled states, over all its element's atoms, and its marks are the means around their 10% and 90% points. Its count includes its share of the bonds, so a formally empty shell has one too.", "What a shell has below the lowest energy that is counted, as in the 2s bands of N, O and F, is left out, so its count can be short.", "Energies are from the valence-band top, and states are counted down to −12 eV. A shell may have gaps between its marks, so its centre is a mean and needn't be a level. Weight in a distant band can pull a mark far out, and the centre too.", "The shares of the highest filled and the lowest empty state are means over any states that are degenerate with them. Those within 0.3 eV can differ, since a flatter band nearby can outweigh that state.", "The rest of the states lies in shells that aren't named, such as most elements' outer s, or in no orbital, as between the atoms. Most metals' empty p shells aren't projected on, so their neighbours' counts and shares take in part of that weight.", "The empty d shell of Sr is projected on for the shares, and not for the counts.", "The d shells of Sr and Sc are wide enough to take in part of the neighbours' states, so their weight in the filled states can be too high.", "The remaining notes are on the crystal's structure and ground state.", "The gap in r²SCAN is typically 20 to 30% too narrow, by our tests."], "values": {"filled_shells": {"Sc 3d": {"electrons_per_atom": 1.3, "centre_eV": -2.34, "lower_mark_eV": -3.2, "upper_mark_eV": -1.3}, "O 2p": {"electrons_per_atom": 5.1, "centre_eV": -1.7, "lower_mark_eV": -2.8, "upper_mark_eV": -0.6}, "Cl 3p": {"electrons_per_atom": 5.7, "centre_eV": -2.94, "lower_mark_eV": -3.8, "upper_mark_eV": -1.9}}, "shares_within_0.3_eV_of_the_valence_band_top_percent": {"O 2p": 94, "Sr 4d": 4, "the rest": 1}, "shares_within_0.3_eV_of_the_conduction_band_bottom_percent": {"Sc 3d": 77, "Sr 4d": 18, "O 2p": 3, "the rest": 1}, "shares_of_the_highest_filled_state_percent": {"O 2p": 96, "Sr 4d": 4, "the rest": 1}, "shares_of_the_lowest_empty_state_percent": {"Sc 3d": 81, "Sr 4d": 18, "the rest": 1}}, "structure": {"cell": {"a": 4.109, "c": 23.638}, "sites": [["Sr", "2a", 0, 0, 0], ["Sr", "4e", 0, 0, 0.1585], ["Sc", "4e", 0, 0, 0.4167], ["O", "2b", 0, 0, 0.5], ["O", "8g", 0, 0.5, 0.0942], ["Cl", "4e", 0, 0, 0.2948]], "relaxed_in": "r²SCAN", "starting_structure": "a calculated one, made by putting other elements into a structure from the Materials Project or the Crystallography Open Database and relaxing it with the learned potential PET-OMat"}, "ground_state": {"method": "r²SCAN", "program": "our DFT code", "energy_above_hull_meV_per_atom": 0, "magnetic_order": "none"}, "run_times": {"this_property": ["Our DFT code, r²SCAN single point with density of states, 2 runs (12 atoms, 6×6×6 k-mesh, 14×14×14 k-mesh for the density of states): 13 to 15 s each on 16 vCPUs (AMD EPYC).", "Of these, the runs added for the analysis of the shells (methods run: r²SCAN) used 3.5 vCPU-minutes.", "Of these, the runs added for the analysis of the band edges (methods run: r²SCAN) used 4.0 vCPU-minutes.", "A calculation may also rest on runs that weren't added for it."]}}